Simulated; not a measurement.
{"formula": "Ca2Au2Zn15", "space_group": "R-3m", "property": "relaxed structure and formation energy", "method": {"name": "r²SCAN", "program": "dft", "known_error": "On alloys and other crystals with few anions or none in our tests, it missed measured formation enthalpies by 0.05 eV per atom and volumes by 1.5% on average. Its competing phases and elements may have used any of our builds. Put on one zero, their energies agreed within 0.13 meV per atom in nine of ten, but about one magnetic run in fifty ended in another state."}, "notes": ["A learned potential took the relaxation's first steps, and DFT finished it. No distortion of lower symmetry was looked for, except any that an order of spins or orbitals brings, so the crystal may be unstable against one.", "The values with spin–orbit coupling rest on a further run, with no atom moved. All the others leave it out.", "The hull is built from a list of measured and predicted phases of these elements, in the same method. Most of those were relaxed by a learned potential and then loosely by DFT, which in a few left the potential's cell as it was.", "In our tests the cohesive energies of 22 transition metals missed by 0.4 eV per atom on average, and a compound carries its elements' errors in proportion.", "The states at the Fermi level are averaged over about 0.1 eV.", "A label such as Zn1 counts that element's sites, in the structure's order.", "The formation energy is relative to fcc Ca, fcc Au and hcp Zn.", "Our list of phases has no other structure of this formula, so none was compared."], "values": {"formation_energy_eV_per_atom": -0.259, "energy_above_hull_meV_per_atom": 33, "cohesive_energy_eV_per_atom": 2.0, "band_gap_eV": 0.0, "states_at_fermi_level_per_eV_per_atom": 0.32, "unenhanced_sommerfeld_coefficient_mJ_per_K2_per_mol_of_atoms": 0.75, "density_g_per_cm3": 7.87, "volume_Å3_per_atom": 16.15, "magnetic_order": "none", "formation_energy_with_spin_orbit_eV_per_atom": -0.262, "band_gap_with_spin_orbit_eV": 0.0, "states_at_fermi_level_with_spin_orbit_per_eV_per_atom": 0.31, "dimensions_of_bonding": 3, "is_polar": false, "nearest_neighbours_Å": {"Zn–Zn": 2.56, "Au–Zn": 2.7, "Ca–Au": 3.01}, "neighbours": {"Ca": "1 Au at 3.01 Å and 18 Zn at 3.18 to 3.47 Å", "Au": "12 Zn (3 at 2.70, 3 at 2.81 and 6 at 3.04 Å), 1 Au at 2.92 Å and 1 Ca at 3.01 Å", "Zn1": "8 Zn (4 at 2.57 and 4 at 2.64 Å), 2 Au at 2.70 Å and 2 Ca at 3.47 Å [icosahedron]", "Zn2": "8 Zn at 2.57 to 2.74 Å, 2 Au at 3.04 Å and 2 Ca at 3.20 Å [distorted icosahedron]", "Zn3": "8 Zn at 2.56 to 2.74 Å, 1 Au at 2.81 Å and 3 Ca (1 at 3.18, 1 at 3.37 and 1 at 3.42 Å) [distorted icosahedron]"}, "lowest_mixture_of_other_formulas": [{"formula": "Ca4Zn51", "space_group": "R-3", "share_of_atoms": 0.648, "formation_energy_eV_per_atom": -0.196, "structure_is_from": "the Materials Project"}, {"formula": "CaAu2Zn4", "space_group": "P4_2/mnm", "share_of_atoms": 0.291, "formation_energy_eV_per_atom": -0.439, "structure_is_from": "Alexandria"}, {"formula": "Ca3Au4Zn4", "space_group": "Immm", "share_of_atoms": 0.06, "formation_energy_eV_per_atom": -0.619, "structure_is_by_analogy": true}], "energy_above_that_mixture_meV_per_atom": 33}, "structure": {"cell": {"a": 9.033, "c": 13.03}, "sites": [["Ca", "6c", 0, 0, 0.3426], ["Au", "6c", 0, 0, 0.1119], ["Zn", "9d", 0.5, 0, 0.5], ["Zn", "18f", 0.2952, 0, 0], ["Zn", "18h", 0.1627, 0.8373, 0.4884]], "relaxed_in": "r²SCAN", "before_relaxation": {"source": "a calculated one from the Alexandria database", "space_group": "R-3m", "cell": {"a": 9.119, "c": 13.346}, "sites": [["Ca", "6c", 0, 0, 0.3401], ["Au", "6c", 0, 0, 0.1101], ["Zn", "9d", 0.5, 0, 0.5], ["Zn", "18f", 0.2953, 0, 0], ["Zn", "18h", 0.1631, 0.8369, 0.4864]]}}, "notes_on_the_results": {"notes": ["The relaxed crystal is itself among the listed phases, one from Alexandria.", "No lower state came from starting with parallel spins."]}, "run_times": {"relaxation_and_ground_state": ["The learned potential PET-MAD, first guess at the structure, which DFT may not use (19 atoms): 13 s on 4 vCPUs (AMD EPYC).", "r²SCAN single point, 2 runs (19 atoms): 26 s (112 k-points, light settings) and 30 s (32 k-points, spin-polarised) on 4 vCPUs (Intel Xeon).", "r²SCAN single point, 3 runs (19 atoms): from 11 s (112 k-points, spin-polarised, light settings) to 23 s (400 k-points) on 16 vCPUs (Intel Xeon), summing to 50 s.", "r²SCAN relaxation (19 atoms, 112 k-points, 5 steps): 8 s on 16 vCPUs (Intel Xeon).", "r²SCAN single point with band energies (19 atoms, 175 k-points, bands at 98 k-points): 24 s on 16 vCPUs (Intel Xeon).", "r²SCAN single point with density of states (19 atoms, 80 k-points, 640-point k-mesh for the density of states): 23 s on 16 vCPUs (Intel Xeon).", "r²SCAN+SOC single point with density of states (19 atoms, 80 k-points, 640-point k-mesh for the density of states): 92 s on 16 vCPUs (Intel Xeon).", "Together these used 57 vCPU-minutes."]}}